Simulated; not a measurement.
{"formula": "MnPd5Au2", "space_group": "I4/mmm", "property": "Mössbauer parameters", "of": {"nucleus": "197Au"}, "method": {"name": "r²SCAN", "program": "dft", "known_error": "Those of linear gold(I) were 11 to 38% too small, and those of square-planar gold(III) up to 1.9 mm/s off, most of all where the measured one is near zero. These runs use the DFT code's usual PAW data, as the ground state did."}, "notes": ["The hyperfine field rests on the calculated magnetic order, leaves out its orbital and dipolar parts, which can be as large, and isn't given as a value. It has hardly been tested at this nucleus, and may be several times off.", "Spin–orbit coupling is left out, which can move the gradients at and beside Au. In our tests it moved some heavy elements' by next to nothing, and Bi's in Bi₂Se₃ by over half.", "The gradients are those of the magnetic state, whose order, uneven filling of the orbitals or slight distortion can give a site a gradient or an asymmetry that the structure's symmetry forbids.", "The remaining notes are on the crystal's structure and ground state.", "r²SCAN can give a metal moments that are too large, or that the real one lacks, and can choose the wrong order."], "values": {"sites": {"Au": {"isomer_shift_mm_per_s": null, "quadrupole_splitting_mm_per_s": 1.02, "Vzz_1e21_V_per_m2": 9.43, "asymmetry": 0.36, "Vzz_axis": "at right angles to c (towards a neighbouring Mn)", "contact_hyperfine_field_T": null}}}, "structure": {"cell": {"a": 5.639, "c": 7.819}, "sites": [["Mn", "2a", 0, 0, 0], ["Pd", "2b", 0, 0, 0.5], ["Pd", "8f", 0.25, 0.25, 0.25], ["Au", "4c", 0, 0.5, 0]], "relaxed_in": "r²SCAN", "starting_structure": "a calculated one from the Alexandria database"}, "ground_state": {"method": "r²SCAN", "program": "dft", "energy_above_hull_meV_per_atom": 7, "magnetic_order": "antiferromagnetic"}, "notes_on_the_results": {"notes": ["The parameters are for atoms at rest. Velocities are for the γ ray of 77.3 keV. The splitting has the sign of eQVzz, for the ground level's tabulated quadrupole moment Q of +547 mb (Stone, IAEA, INDC(NDS)-0833, 2021).", "At Au the isomer shift comes out as +1.63 mm/s.", "At Au the calculation gives a contact hyperfine field of zero.", "By Löwdin's projections in the DFT code, Au's d orbitals hold 9.71 electrons, and dxy + dx²−y² − (dxz + dyz)/2 − dz² is +0.01, with z along the axis of Vzz. These counts move charge from anions to cations, so they compare only between sites with like neighbours, and to about 0.03 electron. A positive imbalance makes Vzz more positive, but uneven p orbitals, which aren't counted, often outweigh it.", "The isomer shift is against a source in Pt, from the density at the nucleus by a straight line that is fitted to the measured shifts of 12 sites. It misses those by nearly a fifth of their range, so the shift isn't given as a value.", "The remaining notes are on the crystal's structure and ground state.", "The crystal lies 7 meV per atom above another structure of this formula, one built by analogy with a form of Mg₂MnPd₅, in space group Pbam."]}, "run_times": {"this_property": ["r²SCAN single point with electric field gradients (16 atoms, 768 k-points, spin-polarised): 3.2 min on 16 vCPUs (Intel Xeon).", "r²SCAN single point with electric field gradients on a coarser k-mesh as a check (16 atoms, 392 k-points, spin-polarised): 38 s on 16 vCPUs (Intel Xeon).", "r²SCAN single point (16 atoms, 500 k-points, spin-polarised): 2.6 min on 16 vCPUs (Intel Xeon).", "Together these used 1.7 vCPU-hours."]}}